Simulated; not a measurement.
{"property": "binding of a point defect to a dislocation", "host": "GaN", "host_structure": "wurtzite", "dislocation": "threading edge (a-type) dislocation", "burgers_vector": "1/3⟨11-20⟩, 3.18 Å long", "line": "[0001]", "glide_plane": "{1-100}", "form": "5/7 ring (rings as seen along the line)", "defect": "P in place of N", "series": ["Substitutes for N, and its vacancy, at the threading edge (a-type) dislocation (5/7 ring) in GaN, by defect", "P in place of N at the dislocations of GaN, by dislocation"], "definition": "The defect's energy in the perfect crystal less that at its best place found at the core, each over the same cell without it, so that a positive value means attraction. The defect is defined by the atoms added and removed, and may take any shape. The main value has the Fermi level 51% of the way up each method's own gap, which is about as near to the middle as the clean cores stay neutral in HSE06, and on each side the charge that HSE06 makes stable there, among those found. The cores' own bands keep their filling.", "cell": "A periodic cell of 680 atoms, 10.4 Å long along the line, has two straight dislocations of opposite sign. Each lies 17 Å from the nearest other, and the cell was strained to cancel its mean stress, except along the line. One dislocation takes the defect.", "method": "Plane-wave PAW DFT in our DFT code, at 0 K, with no vibrations or spin–orbit coupling. Every run has a cutoff of 330 eV (the middle of its fade, and below the program's default for many elements) and Gaussian smearing of 0.01 eV. r²SCAN relaxed the structures, at its own lattice. The values in HSE06 and a dielectric-dependent r²SCAN hybrid (18.4% exact exchange, which is 1/ε∞ in r²SCAN) are single points on those. Each supercell's energy follows our DFT code's search for lower electronic states, magnetic ones included. The reference is a perfect supercell of 672 atoms with the same length along the line. Forces are under 0.02 eV/Å, at the k-point (¼, ¼, ¼). Charged cells have Kumagai and Oba's correction, with r²SCAN's static permittivity (a mean of 9.9), and the two cells are aligned by the potential at the atoms farthest from the cores. A charge counts only where our own test finds its carriers bound to the defect, and not spread through the cell or along a core. A carrier that only a hybrid's own relaxation would trap is missed.", "search": "At the core the learned potential PET-MAD made 60 relaxations, from unlike sites and from random leaps. At each charge of the main search another learned potential relaxed 40 starts. DFT relaxed 15 structures: the lowest of those and some sites picked for their strain or bonding, and at other charges its own lowest and some with a bond opened. The perfect crystal was searched likewise, with 6 in DFT.", "known_errors": "This kind of calculation missed its small check against measurements. In Si, r²SCAN binds neutral O 44% and neutral B 90% more strongly than measured, and neutral Au 53% more weakly, though measurements average over sites. A weaker check of sites, mostly against images of nitride alloys, passed with 9 of 10: in eight cases in GaN, AlN and diamond (four from one experiment) r²SCAN puts the solute on the observed side of the core, as its size alone would, and in GaN it picks the dislocation that gathers more Al, but not the one that gathers more Mg. Binding energies in other hosts, and the charge levels, are unchecked. In 15 repeats, a cell with 1.8 times the atoms changed r²SCAN's binding by 0.025 eV (3%) on average, and by up to 0.08 eV (20%) for a charged dopant in GaAs. In 5, a longer line changed it by 0.016 eV (1%) on average. In 29 random cases, two searches from different seeds, one twice as wide and neither with exchanges of atoms, gave main values within 0.05 eV in 25. For a vacancy and an interstitial in SiC they differed by 0.6 and 0.7 eV (19 and 66%). In 6 cases the energy at some charge differed by over 0.1 eV, so the other charges and the levels are less sure. On 67 bindings in 14 semiconductors, r²SCAN in VASP differed by 0.024 eV (2%) on average, and at most by 0.18 eV (43%), for Cu in InP. That leaves out five in which VASP ended in another spin state, and those in which it gave no value. In 58 tests of r²SCAN, PBEsol and RPBE on small cells, these settings gave forces within 0.5% of those at 600 eV with the default cores.", "charge": {"at_the_core": 1, "in_the_perfect_crystal": 0}, "binding_energy_eV": {"r²SCAN": 2.85, "HSE06": 2.92, "dielectric-dependent r²SCAN hybrid": 2.97}, "by_charge": {"+2": {"r²SCAN in the perfect crystal": "1 N + 3 Ga at 1.92–2.24 Å, 0.0 μB, and metastable, as freeing carriers to a band gains 1.19 eV"}, "+1": {"r²SCAN at the core": "1 N at 1.73 Å, 1.0 μB", "r²SCAN in the perfect crystal": "4 Ga at 2.21–2.22 Å, 1.0 μB", "binding_eV": {"r²SCAN": 4.07, "HSE06": 4.51}}, "0": {"r²SCAN at the core": "1 N at 1.73 Å, 0.0 μB", "r²SCAN in the perfect crystal": "4 Ga at 2.20–2.21 Å, 0.0 μB", "binding_eV": {"r²SCAN": 2.86, "HSE06": 2.77}}, "−1": {"r²SCAN in the perfect crystal": "not calculated"}, "−2": {"r²SCAN at the core": "leaves electrons in a band", "r²SCAN in the perfect crystal": "leaves electrons in a band"}}, "charge_levels": {"about": "Transitions between the charges that count, in eV above the perfect crystal's valence edge, so with no shallow, hydrogen-like ones. HSE06 has only the charges that r²SCAN makes stable in or near its gap, at the core or in the crystal. The core's are given only within the window in which the clean core stays neutral, as judged by the clean array's bands and by opening a bond to trap two carriers, with like trials of one.", "r²SCAN": {"crystal's_gap": 2.37, "in_the_perfect_crystal": "none found", "window": [1.14, 1.99], "at_the_core": {"+1/0": 1.2}, "binding_eV_with_the_Fermi_level_at_the_window's_ends": [2.91, 2.86]}, "HSE06": {"crystal's_gap": 3.21, "in_the_perfect_crystal": {"+1/0": 0.04}, "window": [1.6, 2.8], "at_the_core": {"+1/0": 1.79}, "binding_eV_with_the_Fermi_level_at_the_window's_ends": [2.96, 2.77]}}, "by_place": {"about": "r²SCAN's binding at each unlike place that it relaxed, with the charge 0 there and in the perfect crystal.", "columns": ["x from the core's middle (Å)", "y", "the clean site's volume (% over the crystal's)", "nearest atoms", "binding (eV)"], "rows": [[-0.2, 0.2, -3.5, "1 N at 1.73 Å", 2.86], [-0.6, 0.0, -3.5, "1 N at 1.74 Å", 2.68], [0.1, 3.5, 18.4, "4 Ga at 2.26–2.32 Å", 2.17], [-11.9, 1.6, -0.3, "4 Ga at 2.20–2.21 Å", -0.01, "between the dislocations"], [0.1, -3.0, -8.0, "4 Ga at 2.15–2.18 Å", -1.48]]}, "structures_in_r²SCAN": {"about": "Of the main states. Atoms are given in Å from the guest, with z along the line, and at the core y normal to {1-100}. The crystal's nearest neighbours are 1.95 Å apart. A Löwdin charge depends on its basis, and suits only a comparison of the two places.", "clean_core": {"period_ang": 5.18, "in_5.18_ang_of_line": {"rings_of_3_4_5_or_7_atoms": {"4": 1, "5": 2, "7": 2}, "atoms_without_their_four_usual_neighbours": {"Ga bonded to 1 Ga and 3 N": 2, "N bonded to 3 Ga and 1 N": 2}}, "shortest_and_longest_bonds_ang": {"Ga–N": [1.87, 2.1], "Ga–Ga": [2.23, 2.23], "N–N": [1.57, 1.57]}, "least_and_greatest_bond_angle_deg": [81, 135]}, "at_the_core": {"ang_from_the_core's_middle": 0.5, "side": "level with its middle", "clean_site's_Voronoi_volume_percent_over_the_crystal's": -3.5, "clean_site's_neighbours": {"Ga": 3, "N": 1}, "electron's_potential_energy_at_the_clean_site_over_the_far_atoms'_eV": -0.88, "ang_off_its_site": 0.29, "host_atoms_that_moved_over_0.3_bonds": 0, "Lowdin_charge_e": 0.35, "moment_added_to_the_cell_muB": 1.0, "guest's_Hirshfeld_moment_muB": 0.16, "charge_correction_eV": 0.05, "atoms": ["P 0.00 0.00 0.00", "N 1.72 -0.19 -0.10", "Ga -0.82 -2.06 0.58", "Ga -1.82 1.28 0.61", "Ga -0.58 -0.15 -2.25", "Ga 1.79 -0.17 -2.10", "Ga 2.04 -2.01 0.56", "Ga -0.57 -0.12 2.97", "N 0.62 -3.05 -0.15", "Ga 2.96 1.13 0.56", "N -1.33 3.02 -0.08", "N -0.89 -1.98 2.49", "N -1.90 1.15 2.53", "N -3.36 0.25 -0.10", "Ga 1.70 -0.11 3.02", "N -1.84 1.13 -2.76"]}, "in_the_perfect_crystal": {"nearest_atoms": "4 Ga at 2.20–2.21 Å", "ang_off_its_site": 0.02, "host_atoms_that_moved_over_0.3_bonds": 0, "Lowdin_charge_e": -0.21, "moment_added_to_the_cell_muB": 0.0, "relaxation_volume_from_the_cell's_pressure_ang3": 14.3, "atoms": ["P 0.00 0.00 0.00", "Ga 0.00 -2.08 0.74", "Ga -1.80 1.04 0.74", "Ga 1.80 1.04 0.74", "Ga 0.00 0.00 -2.21", "Ga 0.00 0.00 3.20", "N 1.63 0.94 -2.66", "N 0.00 -1.89 -2.66", "N -1.63 0.94 -2.66", "N -1.64 2.83 0.02", "N 3.27 0.01 0.02", "N 1.63 -2.84 0.02", "N -3.27 0.01 0.02", "N 1.64 2.83 0.02", "N -1.63 -2.84 0.02", "N 1.64 0.95 2.67", "N 0.00 -1.89 2.67", "N -1.64 0.95 2.67"]}}, "run_times": ["r²SCAN relaxation of the host alone in the dipole's cell, with a search for lower electronic states, in our DFT code (680 atoms): 716 s on 32 vCPUs (AMD EPYC).", "a search of a defect's sites and shapes, with the learned potential PET-MAD, 2 runs (672 to 680 atoms): 374 to 434 s each on 16 vCPUs (AMD EPYC).", "r²SCAN relaxation of the defect in the dipole's cell, with a search for lower electronic states, in our DFT code, 15 runs (680 atoms): 957 to 14,438 s each on 32 vCPUs (AMD EPYC, Intel Xeon).", "relaxations with a learned potential, and not DFT, 9 runs (672 to 680 atoms): 4 to 20 s each on one shared H100.", "r²SCAN relaxation of the host after the guest has left, in the dipole's cell, with a search for lower electronic states, in our DFT code, 2 runs (680 atoms): 64 to 66 s each on one H100.", "HSE06 single point of the defect in the dipole's cell, with a search for lower electronic states, in our DFT code, 4 runs (680 atoms): 86 to 92 s each on one H100.", "HSE06 single point of the host alone in the dipole's cell, with a search for lower electronic states, in our DFT code (680 atoms): 82 s on one H200.", "r²SCAN relaxation of carriers that the clean core traps, in the dipole's cell, with a search for lower electronic states, in our DFT code, 8 runs (680 atoms): 849 to 7,930 s each on 32 vCPUs (AMD EPYC, Intel Xeon).", "HSE06 single point of carriers that the clean core traps, in the dipole's cell, with a search for lower electronic states, in our DFT code (680 atoms): 81 s on one H200.", "HSE06 single point of carriers that the clean core traps, in the dipole's cell, with a search for lower electronic states, in our DFT code, which lacked memory, which ended unfinished, 2 runs: 1,115 to 1,373 s each on 60 vCPUs (Intel Xeon).", "HSE06 single point of carriers that the clean core traps, in the dipole's cell, with a search for lower electronic states, in our DFT code (680 atoms): 106 s on one H100.", "HSE06 single point of carriers that the clean core traps, in the dipole's cell, with a search for lower electronic states, in our DFT code (680 atoms): 3,462 s on 32 vCPUs (Intel Xeon).", "dielectric-dependent r²SCAN hybrid single point of the defect in the dipole's cell, with a search for lower electronic states, in our DFT code (680 atoms): 154 s on one H100.", "dielectric-dependent r²SCAN hybrid single point of the host alone in the dipole's cell, with a search for lower electronic states, in our DFT code (680 atoms): 101 s on one H200.", "r²SCAN relaxation of the host alone in the perfect supercell, with a search for lower electronic states, in our DFT code (672 atoms): 531 s on 32 vCPUs (AMD EPYC).", "r²SCAN relaxation of the defect in the perfect supercell, with a search for lower electronic states, in our DFT code, 6 runs (672 atoms): 979 to 5,141 s each on 32 vCPUs (AMD EPYC, Intel Xeon).", "HSE06 single point of the defect in the perfect supercell, with a search for lower electronic states, in our DFT code, 2 runs (672 atoms): 87 to 136 s each on one H100.", "HSE06 single point of the host alone in the perfect supercell, with a search for lower electronic states, in our DFT code (672 atoms): 81 s on one H100.", "dielectric-dependent r²SCAN hybrid single point of the defect in the perfect supercell, with a search for lower electronic states, in our DFT code (672 atoms): 114 s on one H100.", "dielectric-dependent r²SCAN hybrid single point of the host alone in the perfect supercell, with a search for lower electronic states, in our DFT code (672 atoms): 99 s on one H200."]}